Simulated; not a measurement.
{"formula": "La2MnVS6", "space_group": "P2_1/c", "property": "band gap", "method": {"name": "HSE06, without phonons or spin–orbit coupling", "program": "dft", "known_error": "In our tests on 44 magnetic insulators of 3d metals, HSE06 missed the measured gap, mostly an edge of absorption, by 0.7 eV on average, and was usually too wide."}, "notes": ["HSE06 can open a false gap in a magnetic chalcogenide, pnictide or intermetallic compound of V, Cr, Fe, Co or Ni that is really a metal, or make a real gap far too wide: in one of our tests three times the measured one.", "The remaining notes are on the crystal's structure and ground state.", "r²SCAN can give a metal moments that are too large, or that the real one lacks, and can choose the wrong order."], "caution": "The crystal's structure or ground state is in some doubt; see the notes after the results.", "values": {"band_gap_eV": 0.67, "gap_type": "direct", "valence_top_at": "Γ", "conduction_bottom_at": "Γ", "least_direct_gap_eV": 0.67}, "structure": {"cell": {"a": 6.416, "b": 7.18, "c": 11.149, "beta": 124.96}, "sites": [["La", "4e", 0.2862, 0.0975, 0.7494], ["Mn", "2a", 0, 0, 0], ["V", "2d", 0.5, 0, 0.5], ["S", "4e", 0.1457, 0.0209, 0.249], ["S", "4e", 0.2393, 0.6837, 0.049], ["S", "4e", 0.3641, 0.191, 0.0467]], "relaxed_in": "r²SCAN", "starting_structure": "a calculated one from the Alexandria database"}, "ground_state": {"method": "r²SCAN", "program": "dft", "energy_above_hull_meV_per_atom": 22, "band_gap_eV": 0.0, "magnetic_order": "ferromagnetic"}, "notes_on_the_results": {"notes": ["Both edges belong to the majority spin.", "The structure was relaxed as a metal's, since r²SCAN leaves it no gap.", "The remaining notes are on the crystal's structure and ground state.", "The ground state's bands, in r²SCAN, touch or overlap only slightly, and that functional can close a real gap."]}, "run_times": {"this_property": ["HSE06 single point with band energies, 2 runs (20 atoms, 36 k-points, spin-polarised): 3.2 min (bands at 9 k-points) and 3.3 min (bands at 5 k-points) on 16 vCPUs (AMD EPYC).", "PBEsol+U single point, 2 runs (20 atoms, 8 k-points, spin-polarised): 19 to 21 s each on 4 vCPUs (AMD EPYC).", "PBEsol+U search for the lowest filling of the orbitals (20 atoms, 8 k-points, spin-polarised, light settings): 3.0 min on 4 vCPUs (AMD EPYC).", "HSE06 single point with band energies (20 atoms, 36 k-points, bands at 9 k-points, spin-polarised): 15 min on 32 vCPUs (AMD EPYC).", "Together these used 9.9 vCPU-hours."]}}